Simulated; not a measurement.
{"formula": "LiCa3OsO6", "space_group": "R-3c", "property": "vacancy", "of": {"defect": "O vacancy", "charge": 0}, "method": {"name": "r²SCAN supercell, relaxed in a fixed cell", "program": "dft", "known_error": "In 25 pure metals the vacancy's energy was 0.3 eV from the measured one on average and up to 1.1 eV off, and O's in twelve oxides 0.8 eV and up to 1.9; no alloy or metallic compound was checked, and of magnetic compounds only two oxides, whose O vacancies were 0.3 and 0.9 eV too high."}, "notes": ["It is in an antiferromagnetic supercell of 88 atoms that repeats every 10.7 Å.", "In the compound the chemical potential of O is at most its element's, and wherever it is lower, the vacancy costs less by as much.", "Only the neutral defect was calculated, though in a crystal with a gap a charged one may cost less.", "The values leave out spin–orbit coupling.", "The remaining notes are on the crystal's structure and ground state.", "With spin–orbit coupling a gap in r²SCAN is usually too narrow, so it needn't be nearer the real one than the gap without.", "The magnetic orders were compared without spin–orbit coupling, which is strong on Os, and can change which is lowest.", "r²SCAN can choose the wrong magnetic order, or give one to a crystal that really has none."], "caution": "The crystal's structure or ground state is in some doubt; see the notes after the results.", "structure": {"cell": {"a": 9.254, "c": 10.748}, "sites": [["Li", "6a", 0, 0, 0.25], ["Ca", "18e", 0.3542, 0, 0.25], ["Os", "6b", 0, 0, 0], ["O", "36f", 0.0288, 0.1847, 0.3937]], "relaxed_in": "r²SCAN", "starting_structure": "a measured one from the Crystallography Open Database"}, "values": {"formation_energy_with_its_atom_put_in_its_element_eV": 4.96, "the_same_with_no_atom_moved_eV": 5.55, "element_as": "O₂ molecules", "change_of_net_moment_muB": 0.0}, "ground_state": {"method": "r²SCAN", "program": "dft", "energy_above_hull_meV_per_atom": 0, "magnetic_order": "antiferromagnetic"}, "notes_on_the_results": {"notes": ["Relaxing moves the nearest atoms: 1 Os by 0.26 Å inwards; 1 Li by 0.24 Å outwards; 1 Ca by 0.07 Å outwards.", "The crystal's gap in r²SCAN is 1.47 eV, and the vacancy leaves 1.0 electrons in it, about 0.7 eV above the valence band. Further filled levels lie up to about 0.3 eV above the valence band.", "A learned potential (PET-OMat) gave DFT its first guess. It also pushed the atoms around this vacancy to look for other minima, and the lowest that it reached in that way led DFT to a higher form. Also relaxed: the same site from a pushed guess, 0.26 eV higher (its largest move is O's 1.97 Å, its shortest new contact is Ca–O at 2.43 Å and its highest filled level lies about 1.1 eV above the valence band).", "The remaining notes are on the crystal's structure and ground state.", "Without a U, the gap in r²SCAN of a compound with moments on an open d shell can be several times too narrow."]}, "run_times": {"this_property": ["The learned potential PET-OMat, relaxations of a supercell with a vacancy (87 atoms, 1 defect position): 46 s on 16 vCPUs (Intel Xeon).", "r²SCAN relaxation in a fixed cell, 3 runs (5 k-points, spin-polarised): from 40 s (88 atoms, 5 steps) to 82 s (87 atoms, 9 steps) on 16 vCPUs (AMD EPYC), summing to 3.2 min.", "r²SCAN single point, 3 runs (spin-polarised): from 13 s (22 atoms, 108 k-points) to 2.4 min (87 atoms, 3×3×3 k-mesh) on 16 vCPUs (AMD EPYC), summing to 3.2 min.", "r²SCAN single point (22 atoms, 20 k-points, spin-polarised): 9 s on 4 vCPUs (AMD EPYC).", "Together these used 1.9 vCPU-hours.", "Its runs, timed or not, include those on the perfect crystal, but not any shared ones behind its element's energy."]}}